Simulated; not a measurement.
{"material": "amorphous SiO₂/largely crystalline HfO₂ with an oxide layer of 50% La and 50% Zr, at 3.6×10¹⁴ cations/cm²", "family": "thinner and thicker dipole layers between amorphous silica and largely crystalline hafnia", "design": {"dopant": "La", "codopant": "Zr", "share": 50, "cations": 4}, "added_cations_1e14_per_cm2": {"La": 1.81, "Zr": 1.81}, "method": "Learned potentials made this structure. NEP89 quenched the two films, and PET-MAD relaxed them, and then, with every mass set to 25 u, melted the middle of the stack at 5000 K, held it at 3200 K for 4.5 ps, cooled it to 1400 K in 9 ps and then to 100 K, and relaxed it. r²SCAN at 500 eV (PAW, Γ point, dipole correction) then relaxed it for up to 12 steps, towards 0.12 eV/Å. Atoms tagged 0 stayed where the potentials put them, and those tagged 2 moved as one body. The undoped stacks' and crystalline oxides' values were calculated beforehand in the DFT code, with the same PAW files. A threshold shift is the vacuum step of a blank, which is the same stack with a layer of HfO₂, less this stack's. The blank's layer has as many cations as this one. What HSE06 adds to the blank is taken from a blank with eight. No cell was tested for whether bonds still join the silica to the hafnia.", "check_against_measurements": "At this dose the method failed its check. With La, Al and Y, mean shifts from the blank were 0.165 V off, where predicting no shift gives 0.166, though the three came out in the measured order. From the stack with no layer, which wasn't the check's zero, they were 0.05 V off. The measured values were interpolated or scaled from other doses, and the other elements and quantities are unchecked at this one. Measured with La alone, in other stacks: −55 mV for each 10¹⁴/cm² (Suarez-Segovia et al., IEEE Electron Device Letters), and −0.35 V from a cap of unknown dose (Sato et al., VLSI Symposium 2008). No measured shift was compared for Zr.", "limits": "There is no silicon channel, gate metal or fixed charge, and the layer was put at the interface by hand. The potentials have no explicit long-range electrostatics. PET-MAD's energies favour large dipoles more than r²SCAN's do, so it probably exaggerates differences between layers. The slab's free faces can set its gap. The melt's height is fixed by an assumed volume for each oxide, which the added thickness mostly repeats.", "note": "This is one small glass. Its step scatters from glass to glass by 0.6 to 1.2 V, depending on the layer, so only the mean of many is a prediction. A state's shares are as the DFT code divides it among the atoms, and another division would give other shares.", "zero_of_the_shifts": "The blank only adds HfO₂ to HfO₂, which should shift nothing, yet its vacuum step lies 0.21 ± 0.05 V from that of the stack with no layer, for an unknown cause. So the zero of these shifts is unsure by about that much, and those from the blank were mostly more negative than the measured ones.", "threshold_shift_of_all_cells_V": {"mean": -0.257, "standard_error": 0.071, "cells": 127, "mean_from_the_stack_with_no_layer": -0.046}, "r2SCAN": {"vacuum_step_hafnia_less_silica_eV": -0.231, "slab_gap_eV": 4.152, "highest_filled_state_shares": {"O": 0.95, "Si": 0.0, "Hf": 0.05, "La": 0.0, "Zr": 0.0}, "lowest_empty_state_shares": {"O": 0.58, "Si": 0.33, "Hf": 0.01, "La": 0.08, "Zr": 0.0}, "threshold_shift_V": -1.192, "largest_force_left_eV_per_angstrom": 0.077, "dopants": {"La": {"effective_coordination_number": 3.95, "oxygen_bond_angstrom": 2.344, "share_of_its_oxygens_on_Si": 0.38, "share_of_its_oxygens_on_Hf": 0.75}, "Zr": {"effective_coordination_number": 4.81, "oxygen_bond_angstrom": 2.042, "share_of_its_oxygens_on_Si": 0.4, "share_of_its_oxygens_on_Hf": 0.6}}, "Si_O_Si_bridges": 41, "oxygens_on_one_Si": 14, "O_O_bonds": 0}, "HSE06_on_that_structure": {"vacuum_step_hafnia_less_silica_eV": -0.292, "slab_gap_eV": 5.124}, "structure_from_the_learned_potentials": {"cell_angstrom": [10.5, 10.5, 28.0], "elements": "O Si Si Si O O O Si O O O O O O O Si O O Si Si O O Si O O Si O O Si O Si O Si O Si O O O Si O O O O O Si Si O O O Si O O O O Si O O Si O O O O O Si O Si O Si Si Si O O O O Hf O O O Hf Hf O Hf O Hf Hf O O Hf O O O O Hf O O O O Hf Hf O O O Hf O O Hf O O O O Hf O Hf Hf O O Hf Hf Hf O O O O O O O O O Hf O O Hf Hf Hf Hf O O O O Hf O O O O La La O O Zr O O Zr O O O", "tags": "00010101100101010011101101110001011110000001000010010101011110101100010112121211111222221212111212222222112122211212121121221211112122121122211111111111111", "positions_angstrom": [[7.743, 0.365, 5.626], [9.655, 6.299, 8.244], [7.18, 1.645, 6.501], [9.325, 6.06, 11.288], [1.966, 5.513, 5.828], [2.431, 3.328, 9.716], [10.245, 7.582, 7.459], [0.79, 8.094, 12.786], [8.034, 8.694, 12.35], [6.762, 8.245, 5.431], [7.498, 1.3, 8.079], [1.321, 8.917, 11.454], [8.402, 5.485, 7.594], [6.139, 7.789, 10.908], [0.429, 5.288, 8.166], [8.846, 9.642, 13.397], [3.124, 0.401, 6.852], [3.268, 7.054, 7.59], [2.339, 1.627, 14.492], [1.712, 1.863, 10.006], [7.909, 5.808, 12.002], [9.973, 4.476, 5.874], [4.611, 7.289, 11.043], [3.692, 8.573, 10.796], [5.882, 6.712, 7.419], [8.367, 1.984, 13.019], [4.338, 8.425, 14.877], [7.215, 10.079, 10.184], [1.796, 0.036, 7.722], [5.55, 1.588, 6.301], [4.544, 6.226, 8.177], [10.409, 6.871, 12.192], [3.195, 3.532, 8.268], [9.238, 6.689, 9.762], [0.269, 3.587, 11.976], [3.541, 5.725, 15.288], [8.946, 0.557, 12.605], [1.057, 1.199, 8.616], [6.973, 10.341, 8.628], [4.412, 6.795, 5.292], [4.245, 4.676, 7.794], [9.366, 8.758, 5.44], [4.045, 2.17, 8.377], [5.687, 9.866, 12.427], [7.913, 9.271, 6.02], [8.308, 4.665, 6.197], [7.144, 5.593, 5.393], [2.264, 9.379, 8.768], [4.406, 6.401, 12.388], [2.872, 6.86, 6.012], [5.365, 10.351, 8.27], [4.568, 6.215, 9.792], [7.734, 9.245, 7.669], [1.831, 7.641, 13.954], [6.051, 6.814, 5.807], [0.625, 2.237, 11.149], [7.751, 3.126, 6.171], [6.77, 9.172, 11.457], [8.079, 9.669, 14.803], [10.324, 9.09, 13.61], [9.623, 3.111, 13.125], [1.903, 3.441, 7.256], [9.976, 4.581, 10.999], [0.908, 4.65, 6.734], [8.021, 4.16, 15.755], [2.527, 0.584, 17.199], [0.64, 10.018, 6.751], [0.274, 8.526, 6.26], [4.538, 0.976, 7.419], [2.422, 9.503, 10.405], [1.712, 7.989, 5.622], [7.187, 2.521, 12.137], [5.602, 4.494, 14.046], [2.288, 5.862, 20.887], [0.099, 2.518, 18.473], [10.261, 2.367, 20.68], [4.561, 3.07, 16.7], [2.289, 9.363, 20.89], [5.305, 2.289, 18.464], [0.15, 5.756, 18.383], [9.16, 3.94, 18.681], [9.799, 2.91, 15.384], [8.919, 9.65, 17.666], [3.754, 9.362, 22.287], [6.419, 0.619, 21.185], [7.534, 2.37, 20.888], [5.006, 5.868, 20.703], [6.419, 7.617, 21.186], [1.188, 4.115, 19.081], [5.049, 0.616, 22.66], [4.221, 3.605, 11.92], [7.865, 4.119, 22.704], [7.75, 4.808, 17.615], [2.904, 3.169, 14.725], [9.504, 1.674, 16.907], [7.531, 9.368, 20.89], [3.531, 4.739, 18.287], [3.754, 2.361, 22.287], [9.011, 2.367, 22.268], [10.303, 7.617, 22.635], [7.863, 0.62, 22.703], [10.26, 5.866, 20.68], [3.753, 5.862, 22.285], [5.006, 9.367, 20.704], [8.064, 1.893, 14.643], [0.103, 9.381, 18.525], [2.606, 7.611, 22.704], [6.203, 0.581, 19.114], [2.606, 4.112, 22.703], [5.05, 7.613, 22.66], [1.174, 0.612, 21.168], [6.051, 5.838, 16.877], [2.694, 7.483, 15.816], [1.174, 4.112, 21.165], [6.845, 2.101, 17.143], [2.606, 0.612, 22.708], [4.899, 6.099, 18.522], [9.011, 5.866, 22.268], [2.588, 4.174, 16.686], [6.199, 4.164, 18.978], [10.305, 4.114, 22.636], [8.935, 6.355, 17.635], [10.302, 0.617, 22.636], [5.05, 4.116, 22.662], [0.797, 7.576, 19.046], [5.007, 2.369, 20.704], [3.946, 7.741, 17.642], [6.15, 7.658, 19.116], [5.195, 9.336, 18.464], [1.58, 6.173, 16.9], [2.289, 2.361, 20.89], [3.398, 4.62, 13.259], [1.174, 7.613, 21.166], [9.01, 9.366, 22.268], [7.789, 0.243, 16.47], [7.533, 5.867, 20.888], [1.479, 4.316, 12.73], [0.418, 3.996, 16.625], [7.864, 7.616, 22.702], [6.419, 4.118, 21.186], [10.259, 9.367, 20.68], [1.664, 9.67, 17.167], [0.776, 0.662, 19.105], [0.757, 1.718, 14.655], [6.223, 4.359, 11.39], [5.938, 6.656, 14.76], [6.202, 9.622, 16.841], [3.039, 0.614, 15.629], [4.533, 10.278, 13.99], [1.946, 2.12, 17.359], [3.008, 0.859, 13.243], [6.107, 2.962, 15.339], [2.612, 0.616, 10.585], [3.838, 0.511, 18.167], [5.647, 1.143, 14.762]]}, "structure_after_r2SCAN": {"cell_angstrom": [10.5, 10.5, 28.0], "elements": "O Si Si Si O O O Si O O O O O O O Si O O Si Si O O Si O O Si O O Si O Si O Si O Si O O O Si O O O O O Si Si O O O Si O O O O Si O O Si O O O O O Si O Si O Si Si Si O O O O Hf O O O Hf Hf O Hf O Hf Hf O O Hf O O O O Hf O O O O Hf Hf O O O Hf O O Hf O O O O Hf O Hf Hf O O Hf Hf Hf O O O O O O O O O Hf O O Hf Hf Hf Hf O O O O Hf O O O O La La O O Zr O O Zr O O O", "tags": "00010101100101010011101101110001011110000001000010010101011110101100010112121211111222221212111212222222112122211212121121221211112122121122211111111111111", "positions_angstrom": [[7.743, 0.365, 5.626], [9.655, 6.299, 8.244], [7.18, 1.645, 6.501], [9.458, 6.183, 11.283], [1.966, 5.513, 5.828], [2.449, 3.364, 9.704], [10.245, 7.582, 7.459], [1.037, 8.127, 12.74], [8.356, 8.79, 12.243], [6.762, 8.245, 5.431], [7.498, 1.3, 8.079], [1.638, 8.868, 11.413], [8.402, 5.485, 7.594], [6.391, 7.813, 10.837], [0.429, 5.288, 8.166], [9.154, 9.777, 13.285], [3.124, 0.401, 6.852], [3.268, 7.054, 7.59], [2.686, 1.893, 14.306], [1.745, 1.888, 9.972], [8.093, 5.984, 12.101], [9.973, 4.476, 5.874], [4.812, 7.462, 10.949], [4.025, 8.808, 10.592], [5.882, 6.712, 7.419], [8.655, 2.1, 12.931], [4.625, 8.658, 14.753], [7.316, 10.16, 10.165], [1.796, 0.036, 7.722], [5.55, 1.588, 6.301], [4.544, 6.226, 8.177], [10.597, 6.956, 12.133], [3.195, 3.532, 8.268], [9.253, 6.761, 9.743], [0.453, 3.74, 11.85], [3.905, 5.954, 15.152], [9.23, 0.682, 12.47], [1.057, 1.199, 8.616], [6.973, 10.341, 8.628], [4.412, 6.795, 5.292], [4.245, 4.676, 7.794], [9.366, 8.758, 5.44], [4.045, 2.17, 8.377], [5.978, 9.803, 12.469], [7.913, 9.271, 6.02], [8.308, 4.665, 6.197], [7.144, 5.593, 5.393], [2.264, 9.379, 8.768], [4.531, 6.71, 12.339], [2.872, 6.86, 6.012], [5.365, 10.351, 8.27], [4.651, 6.323, 9.772], [7.734, 9.245, 7.669], [2.072, 7.63, 13.874], [6.051, 6.814, 5.807], [0.676, 2.321, 11.094], [7.751, 3.126, 6.171], [7.02, 9.19, 11.426], [8.39, 9.851, 14.68], [10.629, 9.214, 13.51], [9.847, 3.283, 13.016], [1.903, 3.441, 7.256], [10.083, 4.71, 10.908], [0.908, 4.65, 6.734], [8.439, 4.434, 15.446], [2.89, 0.878, 17.037], [0.64, 10.018, 6.751], [0.274, 8.526, 6.26], [4.538, 0.976, 7.419], [2.617, 9.568, 10.35], [1.712, 7.989, 5.622], [7.433, 2.631, 12.1], [5.898, 4.769, 13.789], [2.795, 6.227, 20.602], [0.51, 2.86, 18.235], [10.768, 2.731, 20.396], [4.952, 3.34, 16.419], [2.796, 9.727, 20.605], [5.726, 2.686, 18.206], [0.536, 6.091, 18.185], [9.614, 4.347, 18.444], [10.188, 3.169, 15.19], [9.25, 9.955, 17.485], [4.261, 9.726, 22.002], [6.926, 0.983, 20.9], [8.041, 2.734, 20.603], [5.513, 6.232, 20.418], [6.926, 7.981, 20.901], [1.678, 4.45, 18.767], [5.556, 0.98, 22.375], [4.378, 3.962, 11.746], [8.371, 4.483, 22.419], [8.207, 5.15, 17.283], [3.192, 3.446, 14.545], [9.892, 1.973, 16.75], [8.038, 9.732, 20.606], [4.127, 4.901, 18.137], [4.261, 2.725, 22.002], [9.518, 2.731, 21.983], [10.81, 7.981, 22.35], [8.37, 0.984, 22.418], [10.766, 6.23, 20.395], [4.26, 6.226, 22.0], [5.513, 9.731, 20.419], [8.432, 2.027, 14.559], [0.483, 9.72, 18.27], [3.113, 7.975, 22.419], [6.649, 0.936, 18.82], [3.113, 4.476, 22.418], [5.556, 7.977, 22.376], [1.681, 0.976, 20.883], [6.5, 6.174, 16.585], [3.069, 7.704, 15.697], [1.681, 4.476, 20.881], [7.249, 2.479, 16.897], [3.113, 0.976, 22.423], [5.368, 6.424, 18.264], [9.518, 6.23, 21.983], [3.0, 4.441, 16.584], [6.723, 4.527, 18.705], [10.811, 4.478, 22.351], [9.396, 6.691, 17.283], [10.808, 0.981, 22.351], [5.556, 4.48, 22.377], [1.208, 7.941, 18.774], [5.514, 2.733, 20.42], [4.334, 8.031, 17.482], [6.617, 8.012, 18.82], [5.592, 9.682, 18.221], [2.055, 6.385, 16.822], [2.796, 2.725, 20.605], [3.569, 4.928, 13.139], [1.68, 7.977, 20.881], [9.517, 9.73, 21.983], [8.145, 0.564, 16.296], [8.04, 6.231, 20.604], [1.678, 4.49, 12.548], [0.812, 4.269, 16.359], [8.371, 7.981, 22.417], [6.926, 4.482, 20.901], [10.766, 9.731, 20.396], [2.038, 9.959, 16.91], [1.252, 0.988, 18.819], [1.102, 1.914, 14.44], [6.464, 4.479, 11.351], [6.298, 6.967, 14.408], [6.434, 10.078, 16.518], [3.432, 0.93, 15.467], [4.861, 10.545, 13.949], [2.338, 2.428, 17.134], [3.38, 1.1, 13.082], [6.496, 3.274, 15.086], [2.694, 0.683, 10.528], [4.189, 0.805, 18.011], [5.981, 1.526, 14.421]]}, "run_times": ["melt and quench of 2 cells with the learned potential PET-MAD, 64 runs (155 atoms): 3,767 to 5,596 s each on 4 vCPUs (AMD EPYC, Intel Xeon).", "r²SCAN relaxation, 128 runs (155 atoms): 109 to 782 s each on 16 vCPUs (AMD EPYC, Intel Xeon).", "HSE06 single point, 3 runs (155 atoms): 532 to 714 s each on 16 vCPUs (AMD EPYC, Intel Xeon)."]}